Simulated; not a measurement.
{"formula": "Na3WO4Cl", "space_group": "P4/nmm", "property": "the gap and the moments in a hybrid functional", "method": {"name": "a hybrid functional, starting from the crystal as relaxed in r²SCAN", "program": "dft", "settings": {"hybrid": "r2SCANh"}, "run_in": "r²SCANh", "as_run": ["The DFT code calculated the crystal as relaxed in r²SCAN, with no atom moved, in r²SCANh, which has 10% exact exchange at every range, with the rest of exchange and correlation from r²SCAN."], "in_general": "Bands and any moments are made self-consistent in the hybrid from the ground state's magnetic order, with atoms held and without spin–orbit coupling. The less a crystal screens, the more exact exchange it needs. In our tests against 125 nonmagnetic solids' measured gaps, HSE06 was mostly nearer where PBE0 gave under 5 eV, which averaged 0.5 too wide. PBE0 was nearer above. Beyond 6.5 eV both fell short. The DFT code gives the levels and the moments, and our own scripts find the band edges among them."}, "notes": ["The DFT code calculated the crystal as relaxed in r²SCAN, with no atom moved, in r²SCANh, which has 10% exact exchange at every range, with the rest of exchange and correlation from r²SCAN."], "values": {"band_gap_by_r²SCANh_in_eV": 6.12}, "structure": {"origin_choice": 2, "cell": {"a": 7.466, "c": 5.31}, "sites": [["Na", "2c", 0.25, 0.25, 0.3536], ["Na", "4d", 0, 0, 0], ["W", "2b", 0.75, 0.25, 0.5], ["O", "8i", 0.25, 0.5593, 0.298], ["Cl", "2c", 0.25, 0.25, 0.8386]], "relaxed_in": "r²SCAN", "starting_structure": "a measured one from the Crystallography Open Database"}, "notes_on_the_results": {"notes": ["Band gap (r²SCANh): 6.12 eV, indirect, from Z to Γ. The least direct gap is 6.14 eV, at Γ. r²SCAN's own gap is 5.29 eV, and its least direct gap is 5.32 eV."]}, "run_times": {"this_calculation": ["r²SCANh single point with band energies (18 atoms, 16 k-points, bands at 1 k-point): 13 s on 16 vCPUs (Intel Xeon)."]}}